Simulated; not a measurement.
{"material": "HfO2 with Y on 6.25% of the cation sites and compensating vacancies on 1.56% of the O sites, stress-free", "series": ["Fluorite oxides with 2 Y on cation sites and 1 anion vacancy, in a cell of 32 formula units, stress-free: the host changes", "HfO2 with 2 X on cation sites and 1 anion vacancy, in a cell of 32 formula units, stress-free: the element X changes", "HfO2 with 2n Y on cation sites and n anion vacancies, in a cell of 32 formula units, stress-free: the number n changes", "HfO2 with 2 Y on cation sites and 1 anion vacancy, in a cell of 32 formula units, stress-free: the dopants' arrangement changes"], "method": "Plane-wave PAW DFT in our DFT code, with static nuclei, in a neutral periodic cell of 32 formula units, Hf30Y2O63. Structures were searched with the learned potential PET-MAD, which also proposed the steps, and relaxed on r²SCAN+rVV10's forces at the k-point (¼, ¼, ¼). Values in r²SCAN, PBEsol and LDA are each relaxed again in that functional, on its own lattice, and HSE06's are single points on the r²SCAN+rVV10 structures. Energies, gaps and charges are taken on four k-points that include Γ, after a search for lower electronic states, which also tries spin in the main method, and in the others if the gap is narrow. A gap is between the last filled and the first empty level there, a defect's included. The smooth cutoff is centred at 570 eV, or 510 eV in HSE06. The cell's edges are free and its angles held, but for the monoclinic phase's own. The polar phase's long axis is a, its polar and spacer layers alternate along b, and its polar axis is c. Space groups are those of the pure oxides. Each phase was tested for a plateau by relaxing its atoms further, towards 0.001 eV/Å, and then its cell if they moved, and any fall of over 0.5 meV per formula unit was kept. The cations are in one fixed quasi-random arrangement. Coordinations are Hoppe's effective ones, with their weighted bond lengths. PET-MAD tried each compensating vacancy or guest anion on each site in turn, separately in each stress-free phase. The search for the tetragonal phase leans against forms in which Hf and Zr lose their eighth bond, and of two searches for a sevenfold phase, one that keeps it whole is preferred to one that half collapses. Two cells' levels are lined up by the mean electrostatic potential at their O atoms. There is no vibrational, surface or interface energy.", "known_errors": ["The checks against measurements give mean differences, for r²SCAN+rVV10 unless another method is named. Our marks were set beforehand. A value's is in brackets, and changes between compositions or stresses have to be within 50% of their size, with 80% going the right way.", "The polar phase's lattice constants, against measured ones of HfO2 with Ce, Y or Zr and of ZrO2: 0.6% off on 16 values (mark 1%). This met our marks.", "The HSE06 gap, against a film of Hf0.5Zr0.5O2: 6% too high on 1 value (mark 10%). This met our marks.", "The tetragonal phase's energy over the monoclinic's at 0 K, against the heats of that change in hot HfO2 and ZrO2: 28% too high on 2 values (mark 30%); the change is 98% off. This missed our marks.", "Whether the dopants with which one lab found a high remanent polarisation (Y, La, Sr, Ba, Nd, Sm and Er) favour polar over monoclinic HfO2, at 6.25%, more than those with a low one (Al, Ga, In, Mg, Co and Ni): 42 of 42 pairs go the right way. This met our marks. The order within either group wasn't tested.", "Which way HfO2's phases move with more Y, Sr, Ba, Mg or Ce, against experiment: 5 of 6 go the right way. This met our marks. The wrong one is Mg's.", "Other dopants weren't checked, nor the effects of vacancies or strain.", "VASP's r²SCAN+rVV10 differs by 6% on 23 energies (of 36 meV per formula unit on average).", "In undoped crystals, on 33 energies (of 47 meV per formula unit on average), the differences from the RPA are 6% for r²SCAN+rVV10, 33% for r²SCAN, 13% for PBEsol, 35% for LDA and 50% for HSE06.", "A doped cell's stress-free phases are searched twice, the second time harder. So a lower form may remain.", "Another quasi-random arrangement of the dopants changed 84 energies between phases by 24% on average, and 28 meV per formula unit at most."], "doubts": ["Some of these results are doubtful; see the notes after them."], "energy_over_the_polar_phase_meV_per_formula_unit": {"monoclinic (P2₁/c)": {"r²SCAN+rVV10": -33.4, "r²SCAN": -50.0, "PBEsol": -49.6, "LDA": -38.1, "HSE06": -58.9, "methods_agree_on_the_sign": "yes"}, "antipolar orthorhombic (Pbca)": {"r²SCAN+rVV10": -14.4, "r²SCAN": -11.8, "PBEsol": -10.2, "LDA": -9.9, "HSE06": -8.8, "methods_agree_on_the_sign": "yes"}, "tetragonal (P4₂/nmc)": {"r²SCAN+rVV10": 40.8, "r²SCAN": 42.1, "PBEsol": 37.5, "LDA": 25.6, "HSE06": 39.2, "methods_agree_on_the_sign": "yes"}, "non-polar orthorhombic (Pbcn)": {"r²SCAN+rVV10": 89.4, "r²SCAN": 48.6, "PBEsol": 85.2, "HSE06": 29.9, "methods_agree_on_the_sign": "yes among these, but there is no value in LDA"}}, "lowest_of_these": {"r²SCAN+rVV10": "monoclinic", "r²SCAN": "monoclinic", "PBEsol": "monoclinic", "LDA": "monoclinic", "HSE06": "monoclinic"}, "r²SCAN+rVV10_over_the_polar_phase_in_two_other_quasi_random_arrangements_searched_once_meV_per_formula_unit": [{"monoclinic": -39.1, "antipolar": -20.5, "tetragonal": 34.3, "Pbcn": 72.1}, {"monoclinic": -34.9, "antipolar": -15.7, "tetragonal": 37.7, "Pbcn": 78.2}], "changes": {"from": "HfO2, stress-free", "the monoclinic (P2₁/c) phase's energy over the polar phase's, in meV per formula unit": {"r²SCAN+rVV10": 10.8, "r²SCAN": 11.7, "PBEsol": 11.2, "LDA": 11.5, "HSE06": 10.4, "methods_agree_on_the_sign": "yes"}, "the antipolar orthorhombic (Pbca) phase's energy over the polar phase's, in meV per formula unit": {"r²SCAN+rVV10": 5.4, "r²SCAN": 4.2, "PBEsol": 6.5, "LDA": 8.7, "HSE06": 4.6, "methods_agree_on_the_sign": "yes"}, "the tetragonal (P4₂/nmc) phase's energy over the polar phase's, in meV per formula unit": {"r²SCAN+rVV10": -40.5, "r²SCAN": -40.6, "PBEsol": -37.8, "LDA": -42.7, "HSE06": -38.0, "methods_agree_on_the_sign": "yes"}, "the non-polar orthorhombic (Pbcn) phase's energy over the polar phase's, in meV per formula unit": {"r²SCAN+rVV10": 23.5, "r²SCAN": 28.2, "PBEsol": 22.6, "HSE06": 34.0, "methods_agree_on_the_sign": "yes among these, but there is no value in LDA"}, "the polar phase's gap, in eV": {"r²SCAN+rVV10": -1.15, "r²SCAN": -1.07, "PBEsol": -0.96, "LDA": -0.99, "HSE06": -1.2, "methods_agree_on_the_sign": "yes"}, "the polar phase's last filled and first empty levels, in eV": {"HSE06": [0.01, -1.19]}}, "phases": {"polar orthorhombic (Pca2₁)": {"search": "PET-MAD relaxed 91 starts, of which 91 kept this phase, and r²SCAN+rVV10 refined 18.", "r²SCAN+rVV10": {"a_b_c_A": [5.245, 5.034, 5.073], "volume_per_cation_site_A3": 33.48, "by_element": {"Y": {"coordination": 6.4, "bond_A": 2.254, "bader_charge_e": 2.24}, "Hf": {"coordination": 6.7, "bond_A": 2.129, "bader_charge_e": 2.73}, "O": {"coordination": 3.4, "bond_A": 2.133, "bader_charge_e": -1.37}}, "mean_anion_shifts_from_fluorite_A": {"tetragonal_along_a": 0.342, "polar_along_c": 0.271, "antipolar_along_c": 0.272}, "rms_shift_from_the_pure_phase_A": 0.09}, "r²SCAN": {"a_b_c_A": [5.261, 5.046, 5.088]}, "PBEsol": {"a_b_c_A": [5.241, 5.033, 5.07]}, "LDA": {"a_b_c_A": [5.194, 4.993, 5.026]}, "gap_eV": {"r²SCAN+rVV10": 3.83, "r²SCAN": 3.91, "PBEsol": 3.42, "LDA": 3.38, "HSE06": 4.94}, "lowest_sites_found": [{"what": "anion vacancy", "bonded_sites": ["Hf", "Hf", "Y"], "nearest_dopant_A": 2.0}]}, "monoclinic (P2₁/c)": {"search": "PET-MAD relaxed 91 starts, of which 91 kept this phase, and r²SCAN+rVV10 refined 14.", "r²SCAN+rVV10": {"a_b_c_A": [5.276, 5.112, 5.199], "angles_deg": [90.0, 90.0, 99.2], "volume_per_cation_site_A3": 34.61, "by_element": {"Y": {"coordination": 6.3, "bond_A": 2.234, "bader_charge_e": 2.23}, "Hf": {"coordination": 6.7, "bond_A": 2.125, "bader_charge_e": 2.72}, "O": {"coordination": 3.4, "bond_A": 2.13, "bader_charge_e": -1.37}}}, "r²SCAN": {"a_b_c_A": [5.308, 5.135, 5.198], "angles_deg": [90.0, 90.0, 99.4]}, "PBEsol": {"a_b_c_A": [5.285, 5.117, 5.193], "angles_deg": [90.0, 90.0, 99.5]}, "LDA": {"a_b_c_A": [5.234, 5.072, 5.154], "angles_deg": [90.0, 90.0, 99.5]}, "gap_eV": {"r²SCAN+rVV10": 3.99, "r²SCAN": 4.06, "PBEsol": 3.56, "LDA": 3.49, "HSE06": 5.1}, "last_filled_and_first_empty_levels'_shifts_from_the_polar_phase_eV": {"HSE06": [0.02, 0.18]}, "lowest_sites_found": [{"what": "anion vacancy", "bonded_sites": ["Hf", "Hf", "Y"], "nearest_dopant_A": 2.1}]}, "antipolar orthorhombic (Pbca)": {"search": "PET-MAD relaxed 91 starts, of which 91 kept this phase, and r²SCAN+rVV10 refined 14.", "r²SCAN+rVV10": {"a_b_c_A": [5.234, 5.023, 5.069], "volume_per_cation_site_A3": 33.32, "by_element": {"Y": {"coordination": 6.9, "bond_A": 2.282, "bader_charge_e": 2.25}, "Hf": {"coordination": 6.7, "bond_A": 2.127, "bader_charge_e": 2.73}, "O": {"coordination": 3.4, "bond_A": 2.132, "bader_charge_e": -1.37}}}, "r²SCAN": {"a_b_c_A": [5.245, 5.039, 5.084]}, "PBEsol": {"a_b_c_A": [5.231, 5.023, 5.066]}, "LDA": {"a_b_c_A": [5.189, 4.98, 5.022]}, "gap_eV": {"r²SCAN+rVV10": 4.38, "r²SCAN": 4.45, "PBEsol": 3.88, "LDA": 3.85, "HSE06": 5.49}, "last_filled_and_first_empty_levels'_shifts_from_the_polar_phase_eV": {"HSE06": [-0.12, 0.42]}, "lowest_sites_found": [{"what": "anion vacancy", "bonded_sites": ["Hf", "Hf", "Hf", "Hf"], "nearest_dopant_A": 4.1}]}, "tetragonal (P4₂/nmc)": {"search": "PET-MAD relaxed 107 starts, of which 106 kept this phase, and r²SCAN+rVV10 refined 18.", "r²SCAN+rVV10": {"a_b_c_A": [5.153, 5.065, 5.072], "volume_per_cation_site_A3": 33.1, "by_element": {"Y": {"coordination": 7.7, "bond_A": 2.312, "bader_charge_e": 2.26}, "Hf": {"coordination": 6.7, "bond_A": 2.142, "bader_charge_e": 2.74}, "O": {"coordination": 3.4, "bond_A": 2.15, "bader_charge_e": -1.38}}, "rms_shift_from_the_pure_phase_A": 0.14, "share_of_Hf_and_Zr_with_eight_bonds_of_those_that_vacancies_allow": 0.99}, "r²SCAN": {"a_b_c_A": [5.177, 5.093, 5.101]}, "PBEsol": {"a_b_c_A": [5.143, 5.062, 5.071]}, "LDA": {"a_b_c_A": [5.082, 5.019, 5.029]}, "gap_eV": {"r²SCAN+rVV10": 4.97, "r²SCAN": 4.95, "PBEsol": 4.39, "LDA": 4.3, "HSE06": 6.1}, "last_filled_and_first_empty_levels'_shifts_from_the_polar_phase_eV": {"HSE06": [-0.11, 1.05]}, "lowest_sites_found": [{"what": "anion vacancy", "bonded_sites": ["Hf", "Hf", "Hf", "Hf"], "nearest_dopant_A": 4.0}]}, "non-polar orthorhombic (Pbcn)": {"search": "PET-MAD relaxed 91 starts, of which 91 kept this phase, and r²SCAN+rVV10 refined 13.", "r²SCAN+rVV10": {"a_b_c_A": [5.65, 4.957, 5.201], "volume_per_cation_site_A3": 36.42, "by_element": {"Y": {"coordination": 5.4, "bond_A": 2.224, "bader_charge_e": 2.25}, "Hf": {"coordination": 5.7, "bond_A": 2.078, "bader_charge_e": 2.73}, "O": {"coordination": 2.9, "bond_A": 2.084, "bader_charge_e": -1.37}}}, "r²SCAN": {"a_b_c_A": [5.716, 4.942, 5.234]}, "PBEsol": {"a_b_c_A": [5.671, 4.95, 5.205]}, "gap_eV": {"r²SCAN+rVV10": 3.9, "r²SCAN": 3.93, "PBEsol": 3.56, "HSE06": 5.01}, "last_filled_and_first_empty_levels'_shifts_from_the_polar_phase_eV": {"HSE06": [-0.31, -0.23]}, "lowest_sites_found": [{"what": "anion vacancy", "bonded_sites": ["Hf", "Hf", "Y"], "nearest_dopant_A": 2.0}]}}, "r²SCAN+rVV10_structure_of_the_polar_phase": {"cell_A": [[10.489, 0.0, 0.0], [0.0, 10.069, 0.0], [0.0, 0.0, 10.145]], "fractional_positions": {"Y": "0.0121 0.0046 0.0028; 0.2348 0.5127 0.2568", "Hf": "0.0157 0.0092 0.4984; 0.9820 0.2445 0.2505; 0.9811 0.2418 0.7504; 0.0160 0.5095 0.0004; 0.0156 0.5094 0.5029; 0.9844 0.7415 0.2499; 0.9825 0.7393 0.7494; 0.2340 0.0128 0.2536; 0.2317 0.0051 0.7458; 0.2598 0.2315 0.9817; 0.2645 0.2402 0.5026; 0.2332 0.5088 0.7499; 0.2660 0.7421 0.9985; 0.2661 0.7445 0.5022; 0.5166 0.0083 0.0024; 0.5175 0.0062 0.5031; 0.5017 0.2360 0.2588; 0.4851 0.2413 0.7513; 0.5143 0.5102 0.9962; 0.5135 0.5124 0.4965; 0.4839 0.7447 0.2488; 0.4837 0.7412 0.7501; 0.7395 0.0073 0.2500; 0.7336 0.0082 0.7516; 0.7658 0.2434 0.0004; 0.7679 0.2421 0.5021; 0.7319 0.5120 0.2493; 0.7316 0.5086 0.7476; 0.7671 0.7382 0.9961; 0.7665 0.7423 0.5001", "O": "0.1428 0.1538 0.1275; 0.1171 0.1490 0.3749; 0.1311 0.1441 0.6225; 0.1217 0.1487 0.8663; 0.0670 0.4065 0.1764; 0.1770 0.4078 0.4448; 0.0635 0.4125 0.6871; 0.1876 0.4119 0.9381; 0.1268 0.6559 0.1217; 0.1150 0.6487 0.3790; 0.1340 0.6444 0.6256; 0.1166 0.6408 0.8729; 0.0697 0.9141 0.2003; 0.1882 0.9171 0.4368; 0.0652 0.9085 0.6783; 0.1889 0.9054 0.9209; 0.3849 0.1394 0.1257; 0.3720 0.1089 0.3750; 0.3847 0.1073 0.6244; 0.3680 0.0986 0.8728; 0.4173 0.3534 0.4058; 0.3155 0.3376 0.6817; 0.4279 0.3413 0.9297; 0.3859 0.6103 0.1223; 0.3721 0.6182 0.3800; 0.3820 0.6037 0.6261; 0.3666 0.6064 0.8735; 0.3213 0.8513 0.1734; 0.4334 0.8456 0.4281; 0.3194 0.8397 0.6786; 0.4380 0.8389 0.9302; 0.6378 0.1434 0.1279; 0.6217 0.1422 0.3803; 0.6346 0.1451 0.6283; 0.6128 0.1444 0.8787; 0.5527 0.4091 0.1750; 0.6740 0.4044 0.4234; 0.5641 0.4079 0.6737; 0.6792 0.4086 0.9261; 0.6325 0.6445 0.1242; 0.6167 0.6459 0.3738; 0.6310 0.6439 0.6224; 0.6176 0.6449 0.8725; 0.5667 0.9155 0.1830; 0.6845 0.9094 0.4297; 0.5664 0.9097 0.6803; 0.6827 0.9118 0.9327; 0.8796 0.1143 0.1313; 0.8676 0.1057 0.3779; 0.8834 0.1051 0.6250; 0.8596 0.1124 0.8716; 0.8119 0.3452 0.1801; 0.9292 0.3429 0.4296; 0.8159 0.3418 0.6778; 0.9344 0.3387 0.9320; 0.8809 0.6050 0.1240; 0.8646 0.6052 0.3735; 0.8809 0.6055 0.6242; 0.8651 0.5970 0.8729; 0.8202 0.8427 0.1740; 0.9328 0.8394 0.4317; 0.8144 0.8396 0.6796; 0.9286 0.8276 0.9230"}}, "notes_on_the_results": {"doubts": ["Of the Hf and Zr that could have eight bonds in the tetragonal cell, fewer keep them in r²SCAN (42%) than in r²SCAN+rVV10 (99%). So that cell has distorted there, and part of the difference between the functionals is one of structure.", "In LDA, the Pbcn phase relaxed to a structure nearer to the polar phase. It ended 0.09 Å rms from the pure polar phase, with 0 atoms over 0.7 Å from its sites, and 6% of the way to another variant of it."]}, "run_times": ["one phase's search with PET-MAD, and its r²SCAN+rVV10 relaxations in our DFT code, 11 runs (95 atoms): 595 to 1,658 s each on 4 vCPUs (AMD EPYC).", "one phase's search with PET-MAD, and its r²SCAN+rVV10 relaxations in our DFT code, 5 runs (95 atoms): 1,033 to 1,772 s each on 8 vCPUs (AMD EPYC).", "tighter r²SCAN+rVV10 relaxations of the phases in our DFT code, 15 runs (95 atoms): 56 to 381 s each on 8 vCPUs (AMD EPYC, Intel Xeon).", "r²SCAN+rVV10 single points in our DFT code, with a search for lower electronic states and Bader charges (95 atoms): 747 s on 16 vCPUs (AMD EPYC).", "the phases, bands and saddle relaxed again in r²SCAN, in our DFT code, with steps from PET-MAD (95 atoms): 3,053 s on 8 vCPUs (AMD EPYC).", "tighter r²SCAN relaxations of the phases in our DFT code (95 atoms): 792 s on 8 vCPUs (Intel Xeon).", "r²SCAN single points in our DFT code, with a search for lower electronic states (95 atoms): 591 s on 16 vCPUs (AMD EPYC).", "the phases, bands and saddle relaxed again in PBEsol, in our DFT code, with steps from PET-MAD (95 atoms): 1,289 s on 8 vCPUs (AMD EPYC).", "tighter PBEsol relaxations of the phases in our DFT code (95 atoms): 396 s on 8 vCPUs (Intel Xeon).", "PBEsol single points in our DFT code, with a search for lower electronic states (95 atoms): 160 s on 16 vCPUs (AMD EPYC).", "the phases, bands and saddle relaxed again in LDA, in our DFT code, with steps from PET-MAD (95 atoms): 2,725 s on 8 vCPUs (AMD EPYC).", "tighter LDA relaxations of the phases in our DFT code (95 atoms): 321 s on 8 vCPUs (AMD EPYC).", "LDA single points in our DFT code, with a search for lower electronic states (95 atoms): 143 s on 16 vCPUs (AMD EPYC).", "HSE06 single points in our DFT code, with a search for lower electronic states (95 atoms): 81 s on one H200.", "one phase's search with PET-MAD, and its r²SCAN+rVV10 relaxations in our DFT code, 4 runs (95 atoms): 177 to 329 s each on 16 vCPUs (AMD EPYC).", "r²SCAN+rVV10 single points in our DFT code, with a search for lower electronic states, 3 runs (95 atoms): 95 to 196 s each on 16 vCPUs (AMD EPYC).", "HSE06 single points in our DFT code, with a search for lower electronic states (95 atoms): 81 s on one H100."]}